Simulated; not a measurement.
{"formula": "Ba2TeSe2", "space_group": "I4/mmm", "property": "point defect", "of": {"defect": "Cl on Se's site"}, "method": {"name": "r²SCAN+rVV10 supercell at one k-point, searched from several starting structures in PBEsol, corrected for its size, and set against HSE06's band edges", "program": "VASP 6.6.1, with our DFT code for the band edges and the permittivity, and pydefect 0.10.1 for the correction"}, "notes": ["Charges from +1 to −1 were calculated, in a supercell of 50 atoms whose images lie 11.0 Å apart. There, at one mean-value k-point, away from Γ, VASP relaxed eleven defect structures with PBEsol, and then, with r²SCAN+rVV10, the best at each charge that the defect held. A relaxation stops, often at its first step in the second functional, once it is predicted to gain under 4 meV more in the first or 8 meV in the second, and that gain is counted. One that runs out of steps may have up to 50 meV left. The size correction (after Kumagai and Oba) uses a static permittivity of 12 to 27 by axis.", "Cl₂ is taken as no richer than at 1000 K and 1 bar, and all else is at 0 K.", "The remaining notes are on the crystal's structure and ground state.", "The gap in r²SCAN+rVV10 is typically 20 to 30% too narrow, by our tests."], "caution": "Some of these results are doubtful; see the notes after them.", "structure": {"cell": {"a": 4.527, "c": 16.624}, "sites": [["Ba", "4e", 0, 0, 0.3676], ["Te", "2a", 0, 0, 0], ["Se", "4e", 0, 0, 0.1709]], "relaxed_in": "r²SCAN+rVV10", "starting_structure": "a calculated one from the Alexandria database"}, "values": {"host_band_gap_eV": 1.97, "stable_charges": [1, 0, -1], "transition_levels": [{"charges": "+1/0", "above_valence_band_eV": 1.16, "below_conduction_band_eV": 0.81}, {"charges": "0/-1", "above_valence_band_eV": 1.2, "below_conduction_band_eV": 0.77}], "formation_energy_with_fermi_level_at_valence_band_top_eV": {"+1": 0.01, "0": 1.17, "-1": 2.37}, "formation_energy_with_fermi_level_in_mid_gap_eV": 0.99, "growth_for_these_energies": {"favours_the_defect": "most", "chemical_potentials_from_elements_at_0_K_eV": {"Cl": -2.38, "Se": -0.45}, "in_equilibrium_with": ["the phases into which the crystal would decompose, in its place", "elemental Te", "solid BaSe from the Materials Project", "solid BaCl₂ from the Materials Project", "solid BaTe₃ from the Materials Project"]}, "unpaired_electrons": {"+1": 0, "0": 1, "-1": 0}, "capture_of_a_carrier": {"charge_before": 0, "captures": "hole", "zero_phonon_line_eV": 1.16, "relaxation_energy_eV": 0.93, "mean_phonon_energy_meV": 16, "huang_rhys_factor": 58.3, "classical_barrier_to_nonradiative_capture_eV": 0.01, "emission_peak_if_radiative_eV": null, "emission_width_at_300_K_eV": null}}, "ground_state": {"method": "r²SCAN+rVV10", "program": "our DFT code", "energy_above_hull_meV_per_atom": 30, "magnetic_order": "none"}, "notes_on_the_results": {"notes": ["Aligned by the mean electrostatic potential, HSE06's valence-band top lies 0.29 eV below r²SCAN+rVV10's, and its conduction-band bottom 0.19 eV above r²SCAN+rVV10's, whose gap is 1.49 eV with the supercell's settings. These values leave out spin–orbit coupling, which narrows the ground state's gap by 0.09 eV. Unless it is said below, a deep level stays put while those edges move, so its depth changes by that edge's shift.", "At a charge of +1, it has 1 Te at 3.09 Å and 5 Ba at 3.23 to 3.32 Å, where Se had 1 Te at 2.84 Å and 5 Ba at 3.27 Å. At a charge of 0, with one unpaired electron and 81% of the atoms' spin on one Te and one Se, it has 5 Ba at 3.04 to 3.34 Å and 1 Te at 3.29 Å, where Se had 1 Te at 2.84 Å and 5 Ba at 3.27 Å, and lies 0.5 Å off the site. At a charge of −1, it has 5 Ba at 2.93 to 3.35 Å and 1 Te at 3.35 Å, where Se had 1 Te at 2.84 Å and 5 Ba at 3.27 Å, and lies 0.7 Å off the site.", "These energies put the crystal 30 meV per atom above its competing phases of other formulas, so it is taken as level with them, which narrows the chemical potentials' range or fixes them.", "At a charge of 0 the defect can capture a hole from the valence-band top, which frees 1.16 eV. The atoms then move, by 5.2 amu^½ Å in mass-weighted distance, and give 0.93 eV to phonons, so the emission peaks at 0.23 eV. Of that relaxation, 0.12 eV is the correction for the cell's size, mostly for the ions' polarisation beyond it. The motion and its forces are only those within the cell. By the forces that set off that motion, the phonons' mean energy is 16 meV, and so the Huang–Rhys factor is 58. That makes the band 0.29 eV wide at half its height in the cold, and 0.52 eV at 300 K. The two states' parabolas cross 0.01 eV up, which is the classical barrier to capture without light. Any error in HSE06's gap passes into these energies. Stiff modes rule the phonons' mean energy, so the Huang–Rhys factor is a lower bound. By these energies so much of what the capture frees goes to phonons that it would hardly give light, so its peak and width are only for information. In our tests in GaN, this method's emission peaks were 0.15 to 0.9 eV too low.", "The charge 0 is stable by only 0.02 eV, which is within this method's error, so it may not be stable at all. Only the nearest neighbours are listed, so longer bonds may be left out."], "on_the_method": {"known_error": "Twenty donors' levels were 0.15 eV from measured ones on average, but the seven deeper than 0.1 eV were 0.4 off and the worst 1.4; formation energies were 0.5 eV off for Schottky and Frenkel pairs, nearly all in halides, and a like calculation of neutral oxygen vacancies was 0.8 eV off."}}, "run_times": {"this_property": ["Our DFT code, r²SCAN single point, 2 runs (5 atoms): 6 s (75 k-points) and 6 s (243 k-points) on 4 vCPUs (AMD EPYC).", "Our DFT code, r²SCAN single point with band energies, 3 runs (5 atoms, 75 k-points): from 7 s (bands at 16 k-points) to 11 s (bands at 56 k-points) on 4 vCPUs (AMD EPYC), summing to 25 s.", "Our DFT code, HSE06 single point with band energies (5 atoms, 75 k-points, bands at 5 k-points): 60 s on 16 vCPUs (Intel Xeon).", "Our DFT code, r²SCAN single point with band energies (5 atoms, 147 k-points, bands at 4 k-points): 6 s on 4 vCPUs (Intel Xeon).", "Our DFT code, r²SCAN DFPT Γ-point phonons, permittivity and Born charges with their ground state (5 atoms, 100 k-points, 600-point k-mesh for the density and further k-points of its own for the field's response): 98 s on 4 vCPUs (Intel Xeon).", "pydefect, finite-size charge corrections, 12 runs: 2 to 3 s each on 4 vCPUs (AMD EPYC), summing to 35 s.", "Its runs, timed or not, include those on the perfect crystal, and any on an element, but not those behind its hull of competing phases."]}}